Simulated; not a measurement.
{"title": "On MnCl₂(10-14), one Mn atom takes 2 PMe₃", "sort": "ligand addition", "process": "A model of a step in thermal atomic layer etching. Materials and reagents are varied systematically, so this pair needn't be a known or workable etch.", "surface": "MnCl₂(10-14). The reacting atom is one of the top Mn atoms, chosen for its low coordination. It starts with 5 Cl as neighbours, of which no Cl is terminal.", "notation": "Each energy is that of its equation's right side less the left, so it's negative where energy is released. What isn't in square brackets is a gas. PMe₃ is trimethylphosphine.", "series": [{"series": "On chlorides, heavier halides and chlorinated surfaces, a metal atom takes 2 PMe₃", "what_changes": "the surface", "here": "MnCl₂(10-14)"}, {"series": "On the (10-14) face of a dichloride of the CdCl₂ type, a metal atom takes 2 PMe₃", "what_changes": "the compound", "here": "MnCl₂"}, {"series": "On MnCl₂(10-14), one Mn atom takes 2 of a neutral base", "what_changes": "the ligand", "here": "PMe₃"}, {"series": "On MnCl₂(10-14), one Mn atom takes one PMe₃ after another", "what_changes": "their number", "here": 2}], "method": {"slab": "The slab was cut from the crystal, at r²SCAN+rVV10's lattice, as a stoichiometric and nonpolar one whose ending the learned potential PET-MAD chose. Both its sides were relaxed in r²SCAN+rVV10 before its lowest atoms were held. Its ions start in high spin, all parallel. The searches for lower electronic states keep that order, and no Hubbard U is used. For this record DFT relaxed all but the 18 held atoms of the slab's 72 (Mn₂₄Cl₄₈), in a periodic cell of 13.15 by 13.15 Å at 66° (1.58 nm²) that is 27.5 Å high.", "dft": "Plane-wave PAW DFT in our DFT code, with a cutoff of 570 eV (around which the plane waves fade out), the Γ point alone, Gaussian smearing of 0.02 eV and a dipole correction. Each gas is one molecule in a box, at the same cutoff. Structures were converged on r²SCAN+rVV10's own forces, to 0.03 eV/Å unless a doubt says otherwise, by our optimiser, in which a learned potential only chooses the next point. Each energy is then a single point with a search for lower electronic states, magnetic ones included. The values in HSE06-D3(BJ), rev-vdW-DF2, RPBE and ωB97M-V are such single points on r²SCAN+rVV10's structures, and not those methods' own minima or saddles. RPBE has no dispersion term, so can put a state that dispersion binds, as it does a large adsorbed molecule, far too high.", "search": "Each changed surface was searched with the potential PET-MAD-S 1.6, learned from r²SCAN without spin, with D3(BJ) added, in 144 to 528 relaxations from random starts, short hot dynamics, ligands placed anew and hops of anions. That potential was shown Mg in place of Mn. The lowest forms were then annealed and ranked again by a second learned potential, for further starts. Only forms in which every ligand is whole and bonded to the reacting atom, and no other metal atom has moved by over 1.6 Å, were counted. Those counts include a deeper search, from new starts and with more moves of anions, for the surface with 2 PMe₃ on its Mn atom and the surface without its Mn atom and 2 Cl. The vacancy was also searched without the limit on moves, which gained 0.1 eV at most. Molecules' shapes and spins were searched with the learned potential OrbMol-v2. DFT relaxed the lowest one or few of each, and its own lowest is given. A lower form may exist.", "crystal": "The bulk crystal is MnCl₂ in the space group R-3m, relaxed in r²SCAN+rVV10, with a 7×7×7 mesh of k-points. It starts as a ferromagnet, and its largest moment in μB ends at 4.6 in HSE06-D3(BJ), 4.6 in RPBE, 4.5 in rev-vdW-DF2, 4.6 in r²SCAN+rVV10 and 4.6 in ωB97M-V."}, "known_errors": ["This sort of step hasn't been checked against measurements on surfaces.", "A search with twice the effort and another seed led DFT to a form of one of the changed surfaces over 0.1 eV lower in 11 of 46 repeated cases (by up to 1.33 eV). Those repeats were made without any deeper search. On halides, slabs with 1.5 to 2.1 times the atoms changed 12 cases' energies by 0.076 eV on average (2.1% of their mean size), and by at most 0.22. VASP, on the same structures and where it found the same total moments, changed 26 cases' energies by 0.035 eV on average (1.3% of their mean size), and by at most 0.18. A finer k-mesh changed 24 cases' energies by 0.007 eV on average (0.2% of their mean size), and by at most 0.08.", "With two or more ligands on the atom, one search alone can miss a far lower form. ", "Molecules and crystals passed our check of the changes between like cases, against measured or tabulated enthalpies, which include the vibrations that these energies lack. r²SCAN+rVV10's mean errors, with their shares of the enthalpies' mean size, were 0.17 eV (5%) for 19 sublimations of halides, 0.10 eV (9%) for 13 gaseous dimers and adducts, 0.31 eV (33%) for 9 gas reactions that each exchange two to four F for Cl (half of it from InF₃ alone) and 0.33 eV (35%) for 4 reactions that form gaseous acetylacetonates. In the first two groups its values mostly lie above the enthalpies. On r²SCAN+rVV10's structures the four shares were 4, 8, 50 and 52% in HSE06-D3(BJ); 11, 10, 39 and 46% in rev-vdW-DF2; 43, 42, 41 and 53% in RPBE; 4, 5, 35 and 24% in ωB97M-V.", "Energies are electronic ones, extrapolated to no smearing, with no zero-point, thermal or entropy terms and no spin–orbit coupling. They hold for this slab and coverage, and the slab's size wasn't varied for this case.", "These are differences between minima. No barrier was calculated, nor any decomposition of the ligands, and each gas is the one written molecule, though some would condense or form larger ones."], "values": [{"quantity": "energy to take up the last ligand", "definition": "[the surface with 1 PMe₃ on its Mn atom] + PMe₃ → [the surface with 2 PMe₃ on its Mn atom]", "eV": {"r²SCAN+rVV10": -0.62, "HSE06-D3(BJ)": -0.7, "rev-vdW-DF2": -0.62, "RPBE": 0.28, "ωB97M-V": -0.6}, "agreement": "The 4 methods with dispersion agree on the sign, and span 0.10 eV, or 16% of r²SCAN+rVV10's value. RPBE, without dispersion, has the opposite sign to r²SCAN+rVV10."}, {"quantity": "energy for the atom to leave with its ligands", "definition": "[the surface with 2 PMe₃ on its Mn atom] → [the surface without its Mn atom and 2 Cl] + MnCl₂(PMe₃)₂", "eV": {"r²SCAN+rVV10": 2.43, "HSE06-D3(BJ)": 2.8, "rev-vdW-DF2": 2.04, "RPBE": -0.15, "ωB97M-V": 2.79}, "agreement": "The 4 methods with dispersion agree on the sign, and span 0.76 eV, or 31% of r²SCAN+rVV10's value. RPBE, without dispersion, has the opposite sign to r²SCAN+rVV10."}, {"quantity": "energy for the atom to leave as its plain halide", "definition": "[the starting surface] → [the surface without its Mn atom and 2 Cl] + MnCl₂", "eV": {"r²SCAN+rVV10": 2.81, "HSE06-D3(BJ)": 3.01, "rev-vdW-DF2": 2.31, "RPBE": 1.07, "ωB97M-V": 3.09}, "agreement": "The 4 methods with dispersion agree on the sign, and span 0.78 eV, or 28% of r²SCAN+rVV10's value. RPBE, without dispersion, has the same sign as r²SCAN+rVV10."}, {"quantity": "energy of the whole removal from this site", "definition": "[the starting surface] + 2 PMe₃ → [the surface without its Mn atom and 2 Cl] + MnCl₂(PMe₃)₂", "eV": {"r²SCAN+rVV10": 0.55, "HSE06-D3(BJ)": 0.77, "rev-vdW-DF2": 0.25, "RPBE": -0.38, "ωB97M-V": 0.96}, "agreement": "The 4 methods with dispersion agree on the sign, and span 0.71 eV, or 129% of r²SCAN+rVV10's value. RPBE, without dispersion, has the opposite sign to r²SCAN+rVV10."}, {"quantity": "energy of the whole removal from the bulk crystal", "definition": "[one Mn atom's share of the bulk crystal] + 2 PMe₃ → MnCl₂(PMe₃)₂", "eV": {"r²SCAN+rVV10": 0.03, "HSE06-D3(BJ)": 0.17, "rev-vdW-DF2": -0.16, "RPBE": -0.58, "ωB97M-V": 0.34}, "agreement": "The 4 methods with dispersion disagree on the sign, and span 0.50 eV."}], "notes": ["In the search for the surface with 2 PMe₃ on its Mn atom, the learned potential met a form 0.59 eV below its own lowest, in which a ligand was no longer bonded to the reacting atom, and which DFT didn't calculate. That form was passed over, so the state may be metastable.", "With 2 PMe₃, 2 of the surface's own Cl have gone to new sites, and that state's energy includes this, on which the methods can differ much."], "states": {"about": "All of these are r²SCAN+rVV10's, unless a key names another method. An atom's number is its place in the cell, and a bonded neighbour is any atom within about 1.3 times the sum of the covalent radii. Atoms' moments are Hirshfeld's. A slab's gap and edges are those of the whole thin slab at its k-points, surface states and underside included, so they aren't the material's own. Where a molecule has no bound empty level, its LUMO is a state of its box. The dipole is the whole cell's, and is positive where its positive end is on top. Numbers differ from state to state. Positions are those of the reacting atom, its ligands and their bonded neighbours, or of the atoms around a vacancy, with the vacuum along +z.", "each": [{"state": "the starting surface", "formula": "Mn₂₄Cl₄₈", "bonded_neighbours_Å": {"Mn10": "Cl62 2.41, Cl61 2.41, Cl28 2.46, Cl59 2.59, Cl60 2.59"}, "bonds_that_tie_it_to_the_surface_Å": {"Mn10": [2.41, 2.41, 2.46, 2.59, 2.59]}, "bader_charges_e": {"Mn10": 1.41}, "moments_muB": {"cell": 120.0, "Mn10": 4.63, "sizes on the other Mn": "4.61 to 4.63"}, "gap_eV": {"r²SCAN+rVV10": 2.5, "HSE06-D3(BJ)": 4.2}, "band_edges_from_the_vacuum_eV": {"r²SCAN+rVV10": {"highest_filled": -6.2, "lowest_empty": -3.71}, "HSE06-D3(BJ)": {"highest_filled": -7.09, "lowest_empty": -2.89}}, "dipole_e_Å": 0.0, "positions_Å": "Mn10 12.88 0.41 13.81; Cl28 13.06 0.14 11.37; Cl59 15.41 -0.12 13.95; Cl60 12.34 -2.12 13.95; Cl61 13.61 2.65 14.31; Cl62 10.54 0.65 14.31"}, {"state": "the surface with 1 PMe₃ on its Mn atom", "formula": "Mn₂₄PC₃H₉Cl₄₈", "other_starts_relaxed_by_dft_lie_higher_by_eV": [0.0], "bonded_neighbours_Å": {"Mn10": "Cl61 2.46, Cl62 2.46, Cl28 2.57, Cl60 2.73, Cl59 2.74, P73 2.55"}, "bonds_that_tie_it_to_the_surface_Å": {"Mn10": [2.46, 2.46, 2.57, 2.73, 2.74]}, "ligands'_bonds_to_metal_atoms_Å": ["PMe₃: P73–Mn10 2.55"], "rise_from_its_starting_place_Å": 0.35, "bader_charges_e": {"Mn10": 1.36, "P73": 1.67, "sum over the ligands": 0.16}, "moments_muB": {"cell": 120.0, "Mn10": 4.59, "sizes on the other Mn": "4.60 to 4.63"}, "gap_eV": {"r²SCAN+rVV10": 2.24, "HSE06-D3(BJ)": 3.85}, "dipole_e_Å": 0.71}, {"state": "the surface with 2 PMe₃ on its Mn atom", "formula": "Mn₂₄P₂C₆H₁₈Cl₄₈", "other_starts_relaxed_by_dft_lie_higher_by_eV": [0.0, 0.37, 0.91, 1.04, 1.05, 1.05], "bonded_neighbours_Å": {"Mn10": "Cl61 2.46, Cl62 2.49, P86 2.46, P73 2.48"}, "bonds_that_tie_it_to_the_surface_Å": {"Mn10": [2.46, 2.49]}, "ligands'_bonds_to_metal_atoms_Å": ["PMe₃: P73–Mn10 2.48", "PMe₃: P86–Mn10 2.46"], "rise_from_its_starting_place_Å": 1.42, "bader_charges_e": {"Mn10": 1.25, "P73": 1.68, "P86": 1.67, "sum over the ligands": 0.35}, "moments_muB": {"cell": 120.0, "Mn10": 4.59, "sizes on the other Mn": "4.60 to 4.63"}, "gap_eV": {"r²SCAN+rVV10": 2.5, "HSE06-D3(BJ)": 4.11}, "band_edges_from_the_vacuum_eV": {"r²SCAN+rVV10": {"highest_filled": -5.57, "lowest_empty": -3.07}, "HSE06-D3(BJ)": {"highest_filled": -6.39, "lowest_empty": -2.28}}, "dipole_e_Å": 0.54, "positions_Å": "Mn10 13.60 -0.59 15.23; Cl61 15.69 -0.49 13.94; Cl62 12.56 -2.47 13.97; P73 14.21 -1.70 17.36; C74 13.58 -3.38 17.57; C75 16.00 -1.84 17.64; C76 13.60 -0.80 18.82; H77 13.96 -4.02 16.77; H78 13.88 -3.80 18.53; H79 12.49 -3.36 17.50; H80 16.45 -0.85 17.61; H81 16.44 -2.43 16.83; H82 16.21 -2.32 18.60; H83 13.90 -1.31 19.74; H84 14.01 0.21 18.82; H85 12.51 -0.74 18.78; P86 12.22 1.41 14.87; C87 11.66 2.24 16.39; C88 13.07 2.73 13.97; C89 10.67 1.14 13.96; H90 11.08 3.13 16.13; H91 12.53 2.54 16.98; H92 11.05 1.56 16.97; H93 12.39 3.55 13.75; H94 13.88 3.13 14.59; H95 13.48 2.35 13.02; H96 10.19 2.09 13.75; H97 9.99 0.56 14.59; H98 10.86 0.62 13.02"}, {"state": "PMe₃", "formula": "PC₃H₉", "bader_charges_e": {"P1": 1.6}}, {"state": "the surface without its Mn atom and 2 Cl", "formula": "Mn₂₃Cl₄₆", "bonded_neighbours_Å": {"Cl27": "Mn22 2.41, Mn23 2.41", "Cl58": "Mn21 2.30, Mn22 2.53", "Cl59": "Mn14 2.30, Mn23 2.53", "Mn22": "Cl27 2.41, Cl58 2.53, Cl52 2.53, Cl57 2.61, Cl48 2.61, Cl46 2.66", "Mn23": "Cl27 2.41, Cl59 2.53, Cl52 2.53, Cl44 2.61, Cl55 2.61, Cl50 2.66", "Mn21": "Cl58 2.30, Cl63 2.35, Cl57 2.43, Cl56 2.44", "Mn14": "Cl59 2.30, Cl60 2.35, Cl44 2.43, Cl45 2.44"}, "moments_muB": {"cell": 115.0, "sizes on the other Mn": "4.60 to 4.63"}, "gap_eV": {"r²SCAN+rVV10": 2.47, "HSE06-D3(BJ)": 4.17}, "dipole_e_Å": 0.17, "positions_Å": "Mn14 9.83 -2.12 13.86; Mn21 16.43 2.19 13.86; Mn22 15.44 -0.28 11.58; Mn23 12.49 -2.21 11.58; Cl27 13.07 0.13 11.41; Cl58 15.49 0.10 14.08; Cl59 12.12 -2.10 14.08"}, {"state": "MnCl₂(PMe₃)₂", "formula": "MnP₂C₆H₁₈Cl₂", "other_starts_relaxed_by_dft_lie_higher_by_eV": [0.71], "bonded_neighbours_Å": {"Mn1": "Cl2 2.28, Cl3 2.28, P4 2.49, P17 2.49"}, "bader_charges_e": {"Mn1": 1.22, "Cl2": -0.74, "Cl3": -0.74, "P4": 1.66, "P17": 1.66}, "moments_muB": {"molecule": 5.0, "Mn1": 4.45, "Cl2": 0.16, "Cl3": 0.16}, "homo_lumo_gap_eV": {"r²SCAN+rVV10": 2.53, "HSE06-D3(BJ)": 3.96}, "positions_Å": "Mn1 8.60 10.47 9.88; Cl2 10.21 10.50 11.49; Cl3 6.38 9.98 10.09; P4 8.45 12.90 9.36; C5 7.82 13.63 10.91; C6 9.95 13.87 9.02; C7 7.25 13.48 8.11; H8 8.53 13.40 11.71; H9 6.87 13.17 11.15; H10 7.70 14.71 10.81; H11 9.75 14.94 9.04; H12 10.36 13.60 8.05; H13 10.70 13.63 9.78; H14 7.13 14.56 8.16; H15 6.29 12.99 8.30; H16 7.59 13.20 7.12; P17 9.36 8.51 8.54; C18 8.43 8.00 7.06; C19 9.12 7.11 9.68; C20 11.10 8.36 8.05; H21 7.37 7.99 7.30; H22 8.73 7.01 6.72; H23 8.59 8.72 6.25; H24 8.07 7.06 9.97; H25 9.42 6.16 9.21; H26 9.72 7.28 10.57; H27 11.33 9.09 7.27; H28 11.73 8.59 8.92; H29 11.33 7.36 7.69"}, {"state": "MnCl₂", "formula": "MnCl₂", "bonded_neighbours_Å": {"Mn1": "Cl2 2.16, Cl3 2.16"}, "bader_charges_e": {"Mn1": 1.31, "Cl3": -0.66}, "moments_muB": {"molecule": 5.0, "Mn1": 4.75, "Cl2": 0.13, "Cl3": 0.13}}]}, "run_times": ["r²SCAN+rVV10 relaxation in our DFT code, with the learned potential PET-MAD choosing the steps, 12 runs (69 to 98 atoms): 179 to 2,235 s each on 16 vCPUs (AMD EPYC, Intel Xeon).", "r²SCAN+rVV10 single point in our DFT code, with a search for lower electronic states, 12 runs (69 to 98 atoms): 123 to 574 s each on 16 vCPUs (AMD EPYC, Intel Xeon, Intel Xeon 6975P-C, Intel Xeon Platinum 8259CL).", "search for low forms with the learned potential PET-MAD and D3(BJ), 7 runs (69 to 98 atoms): 584 to 2,729 s each on 16 vCPUs (AMD EPYC, Intel Xeon).", "search for low forms with the learned potential PET-MAD and D3(BJ) (72 atoms): 858 s on 32 vCPUs (AMD EPYC).", "rev-vdW-DF2 single point in our DFT code, with a search for lower electronic states, 5 runs (69 to 98 atoms): 45 to 129 s each on 16 vCPUs (AMD EPYC, Intel Xeon).", "RPBE single point in our DFT code, with a search for lower electronic states, 5 runs (69 to 98 atoms): 33 to 125 s each on 16 vCPUs (AMD EPYC, Intel Xeon).", "HSE06-D3(BJ) single point in our DFT code, with a search for lower electronic states, 3 runs (69 to 72 atoms): 20 to 24 s each on one H200.", "ωB97M-V single point in our DFT code, with a search for lower electronic states, 2 runs (69 to 72 atoms): 53 to 66 s each on one H200.", "anneals by molecular dynamics, and relaxations with a learned potential, and not DFT, 4 runs (69 to 98 atoms): 101 to 166 s each on one shared H100.", "HSE06-D3(BJ) single point in our DFT code, with a search for lower electronic states (85 atoms): 740 s on 16 vCPUs (Intel Xeon 6975P-C).", "a run of our DFT code that needed more memory, 2 runs (29 to 85 atoms): 839 to 1,879 s each on 16 vCPUs (Intel Xeon).", "ωB97M-V single point in our DFT code, with a search for lower electronic states, 3 runs (69 to 98 atoms): 44 to 83 s each on one H100.", "HSE06-D3(BJ) single point in our DFT code, with a search for lower electronic states (98 atoms): 32 s on one H100.", "search for a molecule's low forms with the learned potential OrbMol-v2, 3 runs (3 to 29 atoms): 17 to 357 s each on 8 vCPUs (AMD EPYC).", "r²SCAN+rVV10 relaxation of a molecule in our DFT code, with the learned potential OrbMol-v2 choosing the steps, 4 runs (3 to 29 atoms): 23 to 693 s each on 16 vCPUs (AMD EPYC, Intel Xeon).", "r²SCAN+rVV10 single point of a molecule in our DFT code, with a search for lower electronic states, 2 runs (3 to 13 atoms): 38 to 61 s each on 8 vCPUs (AMD EPYC).", "rev-vdW-DF2 single point of a molecule in our DFT code, with a search for lower electronic states, 2 runs (3 to 13 atoms): 22 to 35 s each on 8 vCPUs (AMD EPYC).", "RPBE single point of a molecule in our DFT code, with a search for lower electronic states, 2 runs (3 to 13 atoms): 13 to 20 s each on 8 vCPUs (AMD EPYC).", "HSE06-D3(BJ) single point of a molecule in our DFT code, with a search for lower electronic states (13 atoms): 32 s on 8 vCPUs (AMD EPYC).", "ωB97M-V single point of a molecule in our DFT code, with a search for lower electronic states (13 atoms): 83 s on 8 vCPUs (AMD EPYC).", "r²SCAN+rVV10 single point of a molecule in our DFT code, with a search for lower electronic states, 2 runs (29 atoms): 121 to 136 s each on 16 vCPUs (AMD EPYC).", "rev-vdW-DF2 single point of a molecule in our DFT code, with a search for lower electronic states (29 atoms): 119 s on 16 vCPUs (AMD EPYC).", "RPBE single point of a molecule in our DFT code, with a search for lower electronic states (29 atoms): 31 s on 16 vCPUs (AMD EPYC).", "HSE06-D3(BJ) single point of a molecule in our DFT code, with a search for lower electronic states (29 atoms): 279 s on 16 vCPUs (Intel Xeon).", "ωB97M-V single point of a molecule in our DFT code, with a search for lower electronic states (29 atoms): 47 s on one H100.", "HSE06-D3(BJ) single point of a molecule in our DFT code, with a search for lower electronic states (3 atoms): 15 s on one H200.", "ωB97M-V single point of a molecule in our DFT code, with a search for lower electronic states (3 atoms): 23 s on one H200.", "r²SCAN+rVV10 single point of the bulk crystal in our DFT code, with a search for lower electronic states (3 atoms): 7 s on 16 vCPUs (AMD EPYC).", "rev-vdW-DF2 single point of the bulk crystal in our DFT code, with a search for lower electronic states (3 atoms): 6 s on 16 vCPUs (AMD EPYC).", "RPBE single point of the bulk crystal in our DFT code, with a search for lower electronic states (3 atoms): 6 s on 16 vCPUs (AMD EPYC).", "HSE06-D3(BJ) single point of the bulk crystal in our DFT code, with a search for lower electronic states (3 atoms): 14 s on one H100.", "ωB97M-V single point of the bulk crystal in our DFT code, with a search for lower electronic states (3 atoms): 23 s on one H200."]}